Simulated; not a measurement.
{"formula": "La4Mg3Ga", "space_group": "P4/mmm", "property": "orbital make-up of the electronic states", "method": {"name": "r²SCAN, with Löwdin's projections of the states", "program": "our DFT code", "known_error": "In our tests on 61 crystals, our DFT code and VASP agreed within 0.05 eV on a centre and 1 point on a share nine times in ten, but another choice of orbitals often changes a share by 10 to 60% of itself, and typically moves a centre by 0.1 eV, or by 0.3 for an early metal's d and 0.7 for a metal's p."}, "notes": ["Our DFT code projects the states on free atoms' orbitals, made orthogonal by Löwdin's method, and our own script averages over energy, so counts and shares are approximate.", "A shell's centre is the mean energy of the middle 80% of its filled states, over all its element's atoms, and its marks are the means around their 10% and 90% points. Its count includes its share of the bonds, so a formally empty shell has one too.", "Energies are from the Fermi level, and states are counted down to −12 eV, or −17 for La 5d, Ga 4s and Ga 4p. A shell may have gaps between its marks, so its centre is a mean and needn't be a level. Weight in a distant band can pull a mark far out, and the centre too.", "Densities of states are of both spins, and are converged to about 5%, except beside narrow peaks and in dips. Those at the Fermi level are averaged over about 0.1 eV, so beside a steep edge they take in its tail.", "The rest of the states lies in shells that aren't named, such as most elements' outer s, or in no orbital, as between the atoms. Most metals' empty p shells aren't projected on, so their neighbours' counts and shares take in part of that weight.", "The d shell of La is wide enough to take in part of the neighbours' states, so its weight in the filled states and at the Fermi level can be too high.", "The f shell of La is empty in the free atom, so its count is mixed in from other states, and its weight in the filled states and at the Fermi level depends much on the projection."], "values": {"filled_shells": {"La 5d": {"electrons_per_atom": 2.6, "centre_eV": -1.24, "lower_mark_eV": -3.3, "upper_mark_eV": -0.2}, "La 4f": {"electrons_per_atom": 0.1, "centre_eV": -0.75, "lower_mark_eV": -2.2, "upper_mark_eV": -0.1}, "Ga 4s": {"electrons_per_atom": 1.2, "centre_eV": -5.99, "lower_mark_eV": -6.6, "upper_mark_eV": -4.6}, "Ga 4p": {"electrons_per_atom": 2.0, "centre_eV": -1.5, "lower_mark_eV": -2.9, "upper_mark_eV": -0.4}}, "states_at_the_fermi_level_per_eV_per_atom": 1.0, "mean_states_per_eV_per_atom_in_ranges_from_the_fermi_level": {"−1.5 to 0 eV": 0.88, "−0.3 to 0 eV": 0.97, "0 to 0.3 eV": 0.97, "0 to 1.5 eV": 1.07}, "shares_at_the_fermi_level_percent": {"La 5d": 69, "La 4f": 7, "Ga 4p": 6, "Ga 4s": 1, "the rest": 18}, "states_at_the_fermi_level_per_eV_per_atom_of_its_element": {"La 5d": 1.37, "La 4f": 0.13, "Ga 4s": 0.046, "Ga 4p": 0.49}}, "structure": {"cell": {"a": 3.898, "c": 15.941}, "sites": [["La", "2g", 0, 0, 0.1292], ["La", "2g", 0, 0, 0.3907], ["Mg", "1c", 0.5, 0.5, 0], ["Mg", "2h", 0.5, 0.5, 0.2559], ["Ga", "1d", 0.5, 0.5, 0.5]], "relaxed_in": "r²SCAN", "starting_structure": "a calculated one from the Alexandria database"}, "ground_state": {"method": "r²SCAN", "program": "our DFT code", "energy_above_hull_meV_per_atom": 30, "magnetic_order": "none"}, "notes_on_the_results": {"notes": ["Within 1.5 eV of the Fermi level the density of states, per eV and atom and averaged over about 0.1 eV, is highest (1.57) at +1.05 eV. Within 1.5 eV of the Fermi level it is lowest (0.67) at the lower end of that range."]}, "run_times": {"this_property": ["Our DFT code, r²SCAN single point with density of states (8 atoms, 243 k-points, 1,445-point k-mesh for the density of states): 11 s on 16 vCPUs (AMD EPYC)."]}}